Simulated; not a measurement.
{"formula": "Pd8Ga2Ge", "space_group": "C2/m", "property": "electric field gradients and quadrupole couplings", "method": {"name": "r²SCAN", "program": "our DFT code", "known_error": "In our tests on 74 crystals, 83 quadrupole couplings of various elements lay typically 10% from the measured ones, and within 25% four times in five, though small ones can be far off."}, "notes": ["The gradients are for atoms at rest. Vzz is the tensor's principal value of largest size. A coupling is the size of eQVzz/h, for the isotope's tabulated quadrupole moment Q (Stone, IAEA, INDC(NDS)-0833, 2021). A site's number counts its element's sites in the structure's order."], "caution": "Some of these results are doubtful; see the notes after them.", "values": {"sites": {"Pd1": {"Vzz_1e21_V_per_m2": -3.36, "asymmetry": 0.07, "isotope": "105Pd", "quadrupole_coupling_size_MHz": 53.6, "highest_NQR_line_MHz": 16.1}, "Pd2": {"Vzz_1e21_V_per_m2": -2.27, "asymmetry": 0.94, "isotope": "105Pd", "quadrupole_coupling_size_MHz": 36.2, "highest_NQR_line_MHz": 9.68}, "Pd3": {"Vzz_1e21_V_per_m2": 1.27, "asymmetry": 0.8, "isotope": "105Pd", "quadrupole_coupling_size_MHz": 20.3, "highest_NQR_line_MHz": 5.55}, "Pd4": {"Vzz_1e21_V_per_m2": 2.82, "asymmetry": 0.93, "isotope": "105Pd", "quadrupole_coupling_size_MHz": 45.0, "highest_NQR_line_MHz": 12.0}, "Ga": {"Vzz_1e21_V_per_m2": 2.93, "asymmetry": 0.03, "Vzz_axis": "at 53° to its shortest bond (to Pd)", "isotope": "69Ga", "quadrupole_coupling_size_MHz": 12.1, "highest_NQR_line_MHz": 6.07}, "Ge": {"Vzz_1e21_V_per_m2": -1.72, "asymmetry": 0.84, "isotope": "73Ge", "quadrupole_coupling_size_MHz": 8.17, "highest_NQR_line_MHz": 1.28}}}, "structure": {"cell": {"a": 15.256, "b": 4.068, "c": 5.595, "beta": 106.19}, "sites": [["Pd", "4i", 0.0984, 0, 0.4445], ["Pd", "4i", 0.1577, 0, 0.9689], ["Pd", "4i", 0.2886, 0, 0.6914], ["Pd", "4i", 0.4758, 0, 0.2378], ["Ga", "4i", 0.3173, 0, 0.2811], ["Ge", "2a", 0, 0, 0]], "relaxed_in": "r²SCAN", "starting_structure": "a calculated one from the Alexandria database"}, "ground_state": {"method": "r²SCAN", "program": "our DFT code", "energy_above_hull_meV_per_atom": 31, "magnetic_order": "none"}, "notes_on_the_results": {"notes": ["By Löwdin's projections, Ga's p orbital along the axis of Vzz holds 0.70 electrons, and the two across it 0.74 each on average. These counts move charge from anions to cations, so they compare only between sites with like neighbours, and to about 0.03 electron. In our tests an imbalance of under 0.2 electron followed the gradient poorly.", "The gradient at Pd1, Pd2, Pd3 and Pd4 is what is left of large parts that cancel. In our repeats of gradients over 0.3 × 10²¹ V/m² that passed our other checks, our DFT code's and VASP's sizes differed by over a quarter at 3 of 36 sites of Pd and 12 of 55 of Pt.", "At Pd1, Pd2, Pd3, Pd4 and Ge, a coarser mesh of k-points may change the gradient by up to a quarter, or by 0.04 × 10²¹ V/m² where it is small.", "Where the asymmetry is near 1, Vzz's sign and axis say little."]}, "run_times": {"this_property": ["Our DFT code, r²SCAN single point with electric field gradients, 2 runs (11 atoms): 16 s (576 k-points) and 29 s (1,296 k-points) on 16 vCPUs (AMD EPYC).", "Our DFT code, r²SCAN single point (11 atoms, 576 k-points): 25 s on 16 vCPUs (AMD EPYC).", "Together these used 19 vCPU-minutes."]}}